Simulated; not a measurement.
{"formula": "Tl3Hg2ZnF9", "space_group": "P-3m1", "property": "electric field gradients and quadrupole couplings", "method": {"name": "r²SCAN", "program": "dft", "known_error": "These runs use's own PAW data, which differ from the ground state's."}, "notes": ["The gradients are for atoms at rest. Vzz is the tensor's principal value of largest size. A coupling is the size of eQVzz/h, for the isotope's tabulated quadrupole moment Q (Stone, IAEA, INDC(NDS)-0833, 2021). A site's number counts its element's sites in the structure's order.", "Spin–orbit coupling is left out, which can move the gradients at and beside Tl and Hg. In our tests it moved some heavy elements' by next to nothing, and Bi's in Bi₂Se₃ by over half.", "We haven't compared a gradient at Tl1, Tl2 and Hg with measurement, so the known error doesn't cover it.", "The remaining notes are on the crystal's structure and ground state.", "Without spin–orbit coupling, the gap in r²SCAN of a halide of Tl or Pb is typically about 10% too narrow."], "structure": {"cell": {"a": 6.206, "c": 7.53}, "sites": [["Tl", "1a", 0, 0, 0], ["Tl", "2d", "1/3", "2/3", 0.3202], ["Hg", "2d", "1/3", "2/3", 0.8116], ["Zn", "1b", 0, 0, 0.5], ["F", "3e", 0.5, 0, 0], ["F", "6i", 0.1528, 0.8472, 0.655]], "relaxed_in": "r²SCAN", "starting_structure": "a calculated one from the Alexandria database"}, "values": {"sites": {"Tl1": {"Vzz_1e21_V_per_m2": -1.73, "asymmetry": 0.0}, "Tl2": {"Vzz_1e21_V_per_m2": -0.27, "asymmetry": 0.0}, "Hg": {"Vzz_1e21_V_per_m2": 0.99, "asymmetry": 0.0, "Vzz_axis": "along c", "isotope": "201Hg", "quadrupole_coupling_size_MHz": 9.27, "highest_NQR_line_MHz": 4.63}, "Zn": {"Vzz_1e21_V_per_m2": 0.087, "asymmetry": 0.0, "isotope": "67Zn", "quadrupole_coupling_size_MHz": 0.257, "highest_NQR_line_MHz": 0.077}, "F1": {"Vzz_1e21_V_per_m2": 10.1, "asymmetry": 0.06}, "F2": {"Vzz_1e21_V_per_m2": 10.1, "asymmetry": 0.01}}}, "ground_state": {"method": "r²SCAN", "program": "dft", "energy_above_hull_meV_per_atom": 23, "magnetic_order": "none"}, "run_times": {"this_property": ["r²SCAN single point with electric field gradients (15 atoms, 144 k-points): 27 s on 4 vCPUs (Intel Xeon)."]}}